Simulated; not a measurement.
{"formula": "SmCrO3", "space_group": "Pnma", "property": "relaxed structure and ground state", "method": {"name": "r²SCAN", "program": "our DFT code", "in_general": "The crystal is relaxed with density functional theory in our DFT code, a plane-wave PAW code, using r²SCAN, a meta-GGA functional, with spin. DFT starts from a learned potential's guess (PET-MAD or PET-OMat) where that lies near the starting structure, and from the starting structure too where the guess goes far. A few collinear magnetic orders are tried wherever a moment survives, and the relaxation keeps the starting symmetry unless such an order lowers it. All this is at 0 K, for perfectly ordered crystals, without zero-point energy, spin–orbit coupling, a Hubbard U or long-range dispersion forces.", "caveats": ["Sm's empty 4f level may really lie below the conduction band, and narrow the gap.", "Holding 4f in the core leaves false steps in formation energy. Beyond La's own error against measurement, our sesquioxides in plain r²SCAN are bound too weakly by 0.4 eV for each Pr, 0.25 for Nd and 0.1 for Sm, and too strongly by up to 0.1 for Tb to Er and 0.2 for Tm.", "The steps are smaller in alloys. The energy above competing phases mostly cancels these steps. A frozen 4f shell overstates the lanthanides' contraction. In our r²SCAN tests against measured cells, insulators' volumes were typically 2% too large with Pr or Nd and 1 to 2% too small with Dy to Tm, against 0.5% too large with Y, La or Lu.", "Our PAW files hold the 4f electrons of Sm in the core, as those of a trivalent ion, so its 4f moments and levels are left out unless a method treats that shell by name."]}, "notes": ["Sm is calculated as trivalent, with its 4f electrons held in the core, so their moment and levels are left out. Its PAW file is pslibrary's, regenerated by Quantum ESPRESSO 7.5's atomic code with an added f projector that was set by agreement with VASP.", "Holding 4f in the core leaves false steps in formation energy. Beyond La's own error against measurement, our sesquioxides in plain r²SCAN are bound too weakly by 0.4 eV for each Pr, 0.25 for Nd and 0.1 for Sm, and too strongly by up to 0.1 for Tb to Er and 0.2 for Tm. Gd's and Lu's, with 4f in the valence, are 0.15 and 0.2 too weak on that scale. The steps are smaller in alloys. The energy above competing phases mostly cancels these steps. A frozen 4f shell overstates the lanthanides' contraction. In our r²SCAN tests against measured cells, insulators' volumes were typically 2% too large with Pr or Nd and 1 to 2% too small with Dy to Tm, against 0.5% too large with Y, La or Lu. Sm's empty 4f level may really lie below the conduction band, and narrow the gap."], "structure": {"cell": {"a": 5.526, "b": 7.638, "c": 5.343}, "sites": [["Sm", "4c", 0.0565, 0.25, 0.4864], ["Cr", "4a", 0, 0, 0], ["O", "4c", 0.476, 0.25, 0.5892], ["O", "8d", 0.2052, 0.5469, 0.7029]], "relaxed_in": "r²SCAN", "starting_structure": "a calculated one from the Materials Project", "before_relaxation": {"space_group": "Pnma", "cell": {"a": 5.547, "b": 7.654, "c": 5.352}, "sites": [["Sm", "4c", 0.058, 0.25, 0.4856], ["Cr", "4a", 0, 0, 0], ["O", "4c", 0.474, 0.25, 0.5926], ["O", "8d", 0.2038, 0.5486, 0.7014]]}}, "values": {"volume_Å3_per_atom": 11.28, "density_g_per_cm3": 7.37, "band_gap_eV": 2.5, "least_direct_gap_eV": 2.55, "magnetic_order_without_4f_moments": "antiferromagnetic", "net_spin_moment_without_4f_moments_μB_per_formula_unit": 0.0, "largest_atomic_spin_moment_without_4f_moments_μB": 2.34}, "notes_on_the_results": {"notes": ["Relaxed SmCrO₃: space group Pnma, 20 atoms in the primitive cell, 11.28 Å³ per atom, 7.37 g/cm³", "Neighbours: Sm has 8 O at 2.31 to 2.67 Å [1 more O at 3.11 Å]. Cr has 6 O (2 at 1.97, 2 at 1.98 and 2 at 1.99 Å) [CrO₆ octahedron]. O1 has 2 Cr at 1.97 Å (151° apart) and 2 Sm at 2.31 and 2.38 Å. O2 has 2 Cr at 1.98 and 1.99 Å (151° apart) and 3 Sm (1 at 2.35, 1 at 2.54 and 1 at 2.67 Å). The shortest Sm–Cr distance is 3.11 Å, Sm–Sm 3.74 Å and Cr–Cr 3.82 Å.", "Formation energy: −3.181 eV per atom, from rhombohedral Sm (space group R-3m), antiferromagnetic bcc Cr (space group Im-3m) and O₂ molecules.", "Magnetism: antiferromagnetic, with no net moment. Spins are opposed in all of the Cr–Cr pairs at 3.82 Å and in all at 3.84 Å. The spins form alternating (110) layers, 2.2 Å apart. The pairs that O bridges at over 140° are Cr–O–Cr at 3.82 Å (151°) and 3.84 Å (151°), all opposed. The moments within atomic spheres, whose radii are about 0.4 of each atom's shortest bond and so grow with it, are Cr ±2.34 μB. Sm's 4f moment is left out, since its 4f electrons are held in the core.", "This is the lowest state found from 18 collinear starts. On the structure relaxed from parallel spins, rougher runs with fewer k-points give the states these energies in meV per Cr, by the share of Cr–Cr pairs that are opposed: this order (all at 3.82 Å, all at 3.85 Å and none at 5.35 Å), −45; half at 3.82 Å, all at 3.85 Å and none at 5.35 Å, −38; all at 3.82 Å, half at 3.85 Å and all at 5.35 Å, −32; all at 3.82 Å, half at 3.85 Å and none at 5.35 Å, −31; parallel, 0. With each relaxed and with the full k-points, this state lies 48 meV per Cr below parallel spins. The list leaves out further states, from −31 up.", "Band gap (r²SCAN): 2.50 eV, indirect, from the zone-boundary point k = (0.5, 0, 0.5) to Γ. The least direct gap is 2.55 eV, at Γ. Here k is in the reciprocal axes of the conventional cell."]}, "run_times": {"this_calculation": ["The learned potential PET-OMat, first guess at the structure, which DFT may not use (20 atoms): 10 s on 4 vCPUs (AMD EPYC).", "Our DFT code, r²SCAN single point, 17 runs: from 8 s (20 atoms, 36 k-points, light settings) to 46 s (40 atoms, 18 k-points, spin-polarised, light settings) on 4 vCPUs, summing to 7.0 min.", "Our DFT code, r²SCAN single point, 7 runs (spin-polarised): from 12 s (40 atoms, 16 k-points, light settings) to 26 s (20 atoms, 36 k-points, light settings) on 16 vCPUs, summing to 1.9 min.", "Our DFT code, r²SCAN relaxation, 2 runs (20 atoms, 36 k-points, spin-polarised, 5 steps): 11 to 14 s each on 16 vCPUs (AMD EPYC).", "Our DFT code, r²SCAN single point with band energies, 2 runs (20 atoms, 200 k-points, spin-polarised): 20 s (bands at 101 k-points) and 21 s (bands at 51 k-points) on 16 vCPUs (AMD EPYC).", "Together these used 76 vCPU-minutes."]}}